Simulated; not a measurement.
{"formula": "Cs4Ge(P2Se6)2", "space_group": "Pca2_1", "property": "a calculation that gave no result", "of": "relaxed structure and ground state", "method": {"name": "MS2", "program": "VASP 6.6.1", "in_general": "The crystal is relaxed with density functional theory in VASP, a plane-wave PAW code, using MS2, a meta-GGA functional, with spin. DFT starts from a learned potential's guess (PET-MAD or PET-OMat) where that lies near the starting structure, and from the starting structure too where the guess goes far. A few collinear magnetic orders are tried wherever a moment survives, and the relaxation keeps the starting symmetry unless such an order lowers it. All this is at 0 K, for perfectly ordered crystals, without zero-point energy, spin–orbit coupling, a Hubbard U or long-range dispersion forces. VASP gives the energies, forces and stresses, and our own optimiser moves the atoms and the cell, with the stress corrected for the finite cutoff. In our tests, runs on one structure settled in states up to 0.17 eV per atom apart, and volumes were up to 8% too small."}, "notes": ["Its times may leave out other runs that it had begun."], "structure": {"relaxed_in": null, "starting_structure": "a measured one from the Crystallography Open Database", "before_relaxation": {"space_group": "Pca2_1", "cell": {"a": 14.327, "b": 7.62, "c": 24.63}, "sites": [["Cs", "4a", 0.0363, 0.2344, 0], ["Cs", "4a", 0.1244, 0.2697, 0.3919], ["Cs", "4a", 0.1746, 0.6824, 0.1248], ["Cs", "4a", 0.1786, 0.7171, 0.7658], ["Ge", "4a", 0.0769, 0.171, 0.6918], ["P", "4a", 0.0463, 0.7279, 0.3031], ["P", "4a", 0.0986, 0.227, 0.8364], ["P", "4a", 0.107, 0.3333, 0.557], ["P", "4a", 0.2048, 0.1121, 0.5775], ["Se", "4a", 0.016, 0.7567, 0.0166], ["Se", "4a", 0.0549, 0.942, 0.2383], ["Se", "4a", 0.0585, 0.4813, 0.2611], ["Se", "4a", 0.0685, 0.4373, 0.6419], ["Se", "4a", 0.1035, 0.9426, 0.6289], ["Se", "4a", 0.1048, 0.9812, 0.8769], ["Se", "4a", 0.1333, 0.4567, 0.8819], ["Se", "4a", 0.1405, 0.7816, 0.3674], ["Se", "4a", 0.1859, 0.1972, 0.1306], ["Se", "4a", 0.1874, 0.5293, 0.5173], ["Se", "4a", 0.1914, 0.2223, 0.7592], ["Se", "4a", 0.2369, 0.982, 0.5041]]}}, "notes_on_the_results": {"notes": ["VASP ran short of memory."]}, "run_times": {"this_calculation": ["The learned potential PET-MAD, first guess at the structure, which DFT may not use (84 atoms): 18 s on 4 vCPUs (Intel Xeon).", "VASP, MS2 single point, out of memory, 2 runs (84 atoms, 4 k-points, spin-polarised, light settings): 18 to 23 min each on 32 vCPUs (Intel Xeon).", "VASP, check of an input that wasn't run, unfinished: 2 s on 16 vCPUs (AMD EPYC).", "Together these used 22 vCPU-hours."]}}